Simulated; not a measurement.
{"formula": "K2TlCuCl6", "space_group": "I4/m", "property": "relaxed structure and formation energy", "method": {"name": "r²SCAN+rVV10", "program": "our DFT code"}, "notes": ["A learned potential took the relaxation's first steps, and DFT finished it. No distortion of lower symmetry was looked for, except any that an order of spins or orbitals brings, so the crystal may be unstable against one.", "The values with spin–orbit coupling rest on a further run, with no atom moved and the spins started along c. All the others leave it out. In our tests on six compounds, our DFT code and VASP differed by 0.01 eV per atom on average in the coupling's effect on the formation energy.", "The hull is built from a list of measured and predicted phases of these elements, in the same method. Most of those were relaxed by a learned potential and then loosely by DFT, which in a few left the potential's cell as it was.", "In our tests the cohesive energies of 22 transition metals missed by 0.4 eV per atom on average, and a compound carries its elements' errors in proportion.", "Without spin–orbit coupling, which lowers free atoms of Tl, Pb, Bi and Po, the cohesive energy is too high.", "The states at the Fermi level are averaged over about 0.1 eV.", "A label such as Cl1 counts that element's sites, in the structure's order.", "The formation energy is relative to bcc K, hcp Tl, fcc Cu and Cl₂ molecules.", "r²SCAN binds monovalent Cu in halides too weakly against divalent Cu and the metal, by 0.3 to 0.5 eV for each Cu atom in our tests against measurement. So it makes the real CuCl, CuBr and CuI unstable, and halides with less Cu too stable.", "Without a U, r²SCAN+rVV10 can turn an insulating oxide or halide with moments into a metal.", "r²SCAN+rVV10 can give a metal moments that are too large, or that the real one lacks, and can choose the wrong order."], "caution": "Some of these results are doubtful; see the notes after them.", "values": {"formation_energy_eV_per_atom": -1.471, "energy_above_hull_meV_per_atom": 34, "cohesive_energy_eV_per_atom": 3.09, "band_gap_eV": 0.0, "states_at_fermi_level_per_eV_per_atom": 0.12, "unenhanced_sommerfeld_coefficient_mJ_per_K2_per_mol_of_atoms": 0.28, "density_g_per_cm3": 3.67, "volume_Å3_per_atom": 25.27, "magnetic_order": "ferromagnetic", "kind_of_order_is_decided_in_this_method": false, "net_moment_μB_per_formula_unit": 0.09, "formation_energy_with_spin_orbit_eV_per_atom": -1.461, "band_gap_with_spin_orbit_eV": 0.0, "states_at_fermi_level_with_spin_orbit_per_eV_per_atom": 0.12, "dimensions_of_bonding": 3, "is_polar": false, "nearest_neighbours_Å": {"Cu–Cl": 2.38, "Tl–Cl": 2.66, "K–Cl": 3.23}, "neighbours": {"K": "8 Cl (4 at 3.23 and 4 at 3.48 Å) [4 more Cl at 4.00 Å]", "Tl": "6 Cl (2 at 2.66 and 4 at 2.67 Å) [TlCl₆ octahedron]", "Cu": "6 Cl (4 at 2.38 and 2 at 2.57 Å) [CuCl₆ octahedron]", "Cl1": "1 Cu at 2.57 Å, 1 Tl at 2.66 Å (Cu–Cl–Tl 180°) and 4 K at 3.48 Å", "Cl2": "1 Cu at 2.38 Å, 1 Tl at 2.67 Å (Cu–Cl–Tl 154°) and 2 K at 3.23 Å"}, "lowest_mixture_of_other_formulas": [{"formula": "KCuCl3", "space_group": "P2_1/c", "share_of_atoms": 0.5, "formation_energy_eV_per_atom": -1.425, "structure_is_from": "the Materials Project"}, {"formula": "K3TlCl6", "space_group": "P2_1/c", "share_of_atoms": 0.333, "formation_energy_eV_per_atom": -1.805, "structure_is_by_analogy": true}, {"formula": "Tl2Cl3", "space_group": "Pnma", "share_of_atoms": 0.167, "formation_energy_eV_per_atom": -1.147, "structure_is_from": "the Materials Project"}], "energy_above_that_mixture_meV_per_atom": 34}, "structure": {"cell": {"a": 6.953, "c": 10.454}, "sites": [["K", "4d", 0, 0.5, 0.25], ["Tl", "2a", 0, 0, 0], ["Cu", "2b", 0, 0, 0.5], ["Cl", "4e", 0, 0, 0.254], ["Cl", "8h", 0.2078, 0.3229, 0]], "relaxed_in": "r²SCAN+rVV10", "before_relaxation": {"source": "a calculated one from the Open Quantum Materials Database", "space_group": "I4/m", "cell": {"a": 7.139, "c": 10.445}, "sites": [["K", "4d", 0, 0.5, 0.25], ["Tl", "2a", 0, 0, 0], ["Cu", "2b", 0, 0, 0.5], ["Cl", "4e", 0, 0, 0.2583], ["Cl", "8h", 0.2012, 0.32, 0]]}}, "notes_on_the_results": {"notes": ["Through its 6 Cl, Tl shares corners with 6 Cu. Through its 6 Cl, Cu shares corners with 6 Tl. That count leaves out K.", "Another structure of this formula, one from the Materials Project in space group Fm-3m, lies 14 meV per atom above the crystal.", "The magnetic order is undecided, since the lowest states are too close to rank with confidence.", "It has no gap, as the valence and conduction bands overlap, by at least 0.31 eV.", "With spin–orbit coupling it has no gap, as the valence and conduction bands, of both spins together, overlap by at least 0.29 eV. Without it there is none, as they overlap by at least 0.31 eV. The two overlaps come from different k-points, so a change in them needn't all be the coupling's."], "on_the_method": {"known_error": "On compounds with a large volume per atom in our tests, it missed measured formation enthalpies by 0.06 eV per atom and volumes by 1.7% on average. Its competing phases and elements may have used any of our builds. Put on one zero, their energies agreed within 0.13 meV per atom in nine of ten, but about one magnetic run in fifty ended in another state."}}, "run_times": {"relaxation_and_ground_state": ["The learned potential PET-MAD, first guess at the structure, which DFT may not use (10 atoms): 15 s on 4 vCPUs (AMD EPYC).", "Our DFT code, r²SCAN+rVV10 single point, 7 runs (10 atoms): from 7 s (75 k-points, light settings) to 25 s (4×4×4 k-mesh, spin-polarised) on 4 vCPUs (Intel Xeon), summing to 99 s.", "Our DFT code, r²SCAN+rVV10 single point, 4 runs: from 9 s (10 atoms, 7×7×7 k-mesh) to 26 s (10 atoms, 7×7×7 k-mesh, spin-polarised) on 16 vCPUs (Intel Xeon), summing to 60 s.", "Our DFT code, r²SCAN+rVV10 relaxation (10 atoms, 144 k-points, spin-polarised, 5 steps): 21 s on 16 vCPUs (Intel Xeon).", "Our DFT code, r²SCAN+rVV10 single point with band energies, 3 runs (10 atoms, 7×7×7 k-mesh, spin-polarised): from 14 s (bands at 18 k-points) to 27 s (bands at 126 k-points) on 16 vCPUs (Intel Xeon), summing to 56 s.", "Our DFT code, r²SCAN+rVV10 single point with density of states (10 atoms, 75 k-points, 600-point k-mesh for the density of states, spin-polarised): 20 s on 16 vCPUs (Intel Xeon).", "Our DFT code, r²SCAN+rVV10+SOC single point with density of states (10 atoms, 75 k-points, 600-point k-mesh for the density of states): 56 s on 16 vCPUs (Intel Xeon).", "Our DFT code, r²SCAN+rVV10+SOC single point with band energies (10 atoms, 75 k-points, bands at 12 k-points): 22 s on 16 vCPUs (Intel Xeon).", "Together these used 70 vCPU-minutes."]}}